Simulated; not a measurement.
{"formula": "C22H34Cu2I2O4S4", "space_group": "C2/m", "property": "spin–orbit splittings at the band edges", "method": {"name": "r²SCAN with spin–orbit coupling", "program": "dft", "known_error": "In our tests on 11 semiconductors with no atom heavier than tellurium, r²SCAN's split-off energies were typically 5% under the measured ones (in Carrier and Wei, arXiv:cond-mat/0403409), while its gaps are usually too narrow, and its spin splittings have had only one test against measurement (Sakano et al., arXiv:1205.3005)."}, "notes": ["The bands, and so the gap, were made self-consistent with spin–orbit coupling, with no atom moved.", "The crystal has an inversion, which with time reversal keeps every level twofold, so no band's spins are split.", "Coordinates of k are in the reciprocal axes of the conventional cell.", "The remaining notes are on the crystal's structure and ground state.", "r²SCAN binds monovalent Cu in halides too weakly against divalent Cu and the metal, by 0.3 to 0.5 eV for each Cu atom in our tests against measurement. So it makes the real CuCl, CuBr and CuI unstable, and halides with less Cu too stable.", "r²SCAN+rVV10 puts Cu's and Ag's filled d levels too high, so such a compound's gap is typically 0.6 to 1.1 eV too narrow, and can close."], "values": {"r²SCAN_gap_without_the_coupling_eV": 2.53, "r²SCAN_gap_with_the_coupling_eV": 2.49, "valence_top_at": "near k = (0.5, 0.17, −0.5)", "conduction_bottom_at": "near k = (0.42, 0.92, 0)", "valence_spin_splitting_meV": 0, "valence_spin_splitting_coefficient_α_eV_Å": 0, "conduction_spin_splitting_meV": 0, "conduction_spin_splitting_coefficient_α_eV_Å": 0}, "structure": {"cell": {"a": 8.159, "b": 18.673, "c": 9.286, "beta": 106.4}, "sites": [["Cu", "4i", 0.1692, 0, 0.5552], ["H", "4g", 0, 0.3685, 0], ["H", "8j", 0.0825, 0.1491, 0.1324], ["H", "8j", 0.0846, 0.3668, 0.7806], ["H", "8j", 0.102, 0.4439, 0.6772], ["H", "8j", 0.0769, 0.1559, 0.627], ["H", "8j", 0.1932, 0.1954, 0.0208], ["H", "8j", 0.2156, 0.2389, 0.3716], ["H", "8j", 0.159, 0.2628, 0.7567], ["H", "8j", 0.2095, 0.1305, 0.8027], ["C", "4g", 0, 0.4267, 0], ["C", "8j", 0.01, 0.4624, 0.8708], ["C", "8j", 0.0252, 0.418, 0.7414], ["C", "8j", 0.0806, 0.1972, 0.0637], ["C", "8j", 0.2361, 0.265, 0.272], ["C", "8j", 0.2087, 0.1578, 0.6984], ["O", "8j", 0.086, 0.2608, 0.1493], ["S", "8j", 0.1765, 0.3974, 0.4017], ["I", "4i", 0.0266, 0, 0.2598]], "relaxed_in": "r²SCAN+rVV10", "starting_structure": "a measured one from the Crystallography Open Database"}, "ground_state": {"method": "r²SCAN+rVV10", "program": "dft", "energy_above_hull_meV_per_atom": 147, "magnetic_order": "none"}, "notes_on_the_results": {"notes": ["Without the coupling, neither edge is a threefold level that lies clear of the other bands, so no split-off energy is given."]}, "run_times": {"this_property": ["r²SCAN single point, 2 runs (68 atoms): 10 s (20 k-points) and 17 s (60 k-points) on 16 vCPUs (AMD EPYC).", "r²SCAN single point with band energies, 3 runs (68 atoms, 20 k-points): from 12 s (bands at 10 k-points) to 24 s (bands at 31 k-points) on 16 vCPUs (AMD EPYC), summing to 58 s.", "r²SCAN+SOC single point with band energies (68 atoms, 20 k-points, with a search for the band edges over many further k-points): 36 s on 16 vCPUs (AMD EPYC).", "Together these used 32 vCPU-minutes."]}}